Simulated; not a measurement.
{"formula": "Na6GeBr8", "space_group": "Fm-3m", "property": "relaxed structure and formation energy", "method": {"name": "r²SCAN+rVV10", "program": "dft", "known_error": "On compounds with a large volume per atom in our tests, it missed measured formation enthalpies by 0.06 eV per atom and volumes by 1.7% on average. Its competing phases and elements may have used any of our builds. Put on one zero, their energies agreed within 0.13 meV per atom in nine of ten, but about one magnetic run in fifty ended in another state."}, "notes": ["A learned potential took the relaxation's first steps, and DFT finished it. No distortion of lower symmetry was looked for, except any that an order of spins or orbitals brings, so the crystal may be unstable against one.", "The hull is built from a list of measured and predicted phases of these elements, in the same method. Most of those were relaxed by a learned potential and then loosely by DFT, which in a few left the potential's cell as it was.", "A label such as Br1 counts that element's sites, in the structure's order.", "The formation energy is relative to bcc Na, diamond Ge and solid Br₂.", "Our list of phases has no other structure of this formula, so none was compared.", "The gap of a halide in r²SCAN+rVV10 is typically 25 to 35% too narrow, by our tests."], "values": {"formation_energy_eV_per_atom": -1.55, "energy_above_hull_meV_per_atom": 3, "cohesive_energy_eV_per_atom": 3.06, "band_gap_eV": 3.6, "gap_is_direct": false, "least_direct_gap_eV": 3.76, "density_g_per_cm3": 3.47, "volume_Å3_per_atom": 27.07, "magnetic_order": "none", "dimensions_of_bonding": 3, "is_polar": false, "nearest_neighbours_Å": {"Ge–Br": 2.83, "Na–Br": 2.94}, "neighbours": {"Na": "6 Br at 2.94 Å [NaBr₆ octahedron, angles 86 to 94°]", "Ge": "6 Br at 2.83 Å [GeBr₆ octahedron]", "Br1": "6 Na at 2.94 Å", "Br2": "1 Ge at 2.83 Å and 4 Na at 2.94 Å"}, "lowest_mixture_of_other_formulas": [{"formula": "NaBr", "space_group": "Fm-3m", "share_of_atoms": 0.8, "formation_energy_eV_per_atom": -1.8, "structure_is_from": "the Materials Project"}, {"formula": "GeBr2", "space_group": "P2_1/c", "share_of_atoms": 0.2, "formation_energy_eV_per_atom": -0.563, "structure_is_from": "the Materials Project"}], "energy_above_that_mixture_meV_per_atom": 3}, "structure": {"cell": {"a": 11.755}, "sites": [["Na", "24d", 0, 0.25, 0.25], ["Ge", "4a", 0, 0, 0], ["Br", "8c", 0.25, 0.25, 0.25], ["Br", "24e", 0.2407, 0, 0]], "relaxed_in": "r²SCAN+rVV10", "before_relaxation": {"source": "a calculated one from the Alexandria database", "space_group": "Fm-3m", "cell": {"a": 12.033}, "sites": [["Na", "24d", 0, 0.25, 0.25], ["Ge", "4a", 0, 0, 0], ["Br", "8c", 0.25, 0.25, 0.25], ["Br", "24e", 0.2372, 0, 0]]}}, "notes_on_the_results": {"notes": ["Through its 6 Br, Na shares edges with 8 Na and 2 Ge, and corners with 6 Na (Na–Br–Na 176 to 180°). Through its 6 Br, Ge shares edges with 12 Na.", "The relaxed crystal is itself among the listed phases, one from Alexandria.", "No moments survive from a start with parallel spins.", "The band gap is indirect, from W to L. The least direct gap lies at L."]}, "run_times": {"relaxation_and_ground_state": ["The learned potential PET-MAD, first guess at the structure, which DFT may not use (15 atoms): 11 s on 4 vCPUs (Intel Xeon).", "r²SCAN+rVV10 single point, 2 runs (15 atoms): 6 s (5×5×5 k-mesh) and 15 s (3×3×3 k-mesh, spin-polarised) on 4 vCPUs (AMD EPYC).", "r²SCAN+rVV10 relaxation (15 atoms, 3×3×3 k-mesh, 5 steps): 9 s on 4 vCPUs (AMD EPYC).", "r²SCAN+rVV10 single point with band energies, 2 runs (15 atoms, 3×3×3 k-mesh): 13 s (bands at 21 k-points) and 17 s (bands at 22 k-points) on 4 vCPUs (Intel Xeon).", "Together these used 4.7 vCPU-minutes."]}}